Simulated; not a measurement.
{"material": "A free film of tetragonal (P4₂/nmc) ZrO2 with (110) faces, 2 layers of cations thick, with its lattice free, bare", "series": ["A free film of tetragonal (P4₂/nmc) ZrO2 with (110) faces, 2 layers of cations thick, bare. What changes is the strain.", "A free film of tetragonal (P4₂/nmc) ZrO2 with (110) faces, with its lattice free, bare. What changes is the thickness.", "A free film of a compound in the phase tetragonal (P4₂/nmc) with (110) faces, 2 layers of cations thick, with its lattice free, bare. What changes is the compound.", "A free film of ZrO2 with faces that come from the fluorite cube's {100}, 2 layers of cations thick, with its lattice free, bare. What changes is the phase and its face."], "method": "Plane-wave PAW DFT in VASP 6.6.1, with static nuclei and a 600 eV cutoff, on a neutral periodic film of Zr4O8 with 14 Å of vacuum and a dipole correction. It was cut from the crystal's r²SCAN+rVV10 structure (indexed on a cell of 3.595, 3.595 and 5.204 Å at 90.0°, 90.0° and 90.0°), with a face of 5.084 × 5.204 Å at 90.0°. Energies are on a 2×2 k-mesh that is shifted off Γ. Levels are on a 2×2 one with Γ, which can miss a band's edge, and so are HSE06's energies, as differences from r²SCAN+rVV10's. One-shot HSE06 is HSE06's energy and levels on r²SCAN+rVV10's orbitals, without self-consistency. There is no vibrational energy, substrate or electrode. It began as the film that was found at that lattice with the help of the learned potential PET-MAD, whose search is in its own record, and r²SCAN+rVV10 then relaxed its atoms and its face's cell, with steps from PET-MAD. Areas are those before that, and its bonds are compared with the crystal's with that strain undone. That ended out of its phase, so it also freed 1 other form from that lattice. This one ended lowest, and came from another start than the first. The energy gained by freeing the lattice counts from the lower of that start and the first. Every atom was free, with no symmetry. The other functionals' values are single points on that structure and on its crystal's. By our own marks, a film keeps its phase if at most a twentieth of its middle layers' bonds break, as few are new, and as vectors they lie within 0.3 Å of the crystal's on average, and keep 40% of the differences between their lengths. A bond that moves by over 1.2 Å counts as broken.", "known_errors": ["r²SCAN+rVV10's bare surface energies, as means over Wulff shapes, against 17 measured on oxides, nearly all by calorimetry on powders: 28% off on average (our mark is 25%), and 7 are too large in size; the changes between them are 79% off (mark 50%), and 37 of 49 go the right way. This missed our marks. The measurements disagree too: monoclinic ZrO2 has 3.45 J/m² by its heat of solution (Radha et al., 2009), and 1.93 by that of adsorbing water (Drazin and Castro, 2015).", "r²SCAN+rVV10's shifts of the outer atoms, against 18 from diffraction on TiO2, Al2O3, MgO and ZnO: 64% off on average (our mark is 40%), and 12 are too large in size; 16 of 18 have the right sign. This missed our marks.", "The crystals' ionisation energies in HSE06, one-shot or self-consistent, against 9 from photoemission on oxides and GaN: 7% off on average (our mark is 10%), and 3 are too large in size; the changes between them are 71% off (mark 50%), and 24 of 27 go the right way. This missed our marks.", "A search with twice the effort, from another seed, found a lower form, by over 0.02 J/m², in 0 of 40 bare films that keep their phase. The largest gain was 0.00 J/m², or 0% of their mean surface energy.", "The records give the forms so found, but a film with no such start may have missed as much.", "In PBEsol, Quantum ESPRESSO's energies for each area differ from VASP's by 1.1% on average, in 82 of our bare films.", "On average over the 319 of our bare ZrO2 films that had both, one-shot HSE06 differs from self-consistent HSE06 by 0.2% in the energy for each area, +0.05 eV (+0.6%) in the ionisation energy and +0.12 eV (+2.4%) in the gap."], "doubts": ["Some of these results are doubtful; see the notes after them."], "thickness_at_the_crystal's_density_nm": 0.51, "energies": {"about": "The film's energy over that of its crystal, for the area of its two faces, so it's their mean.", "excess_energy_J_per_m2": {"r²SCAN+rVV10": 0.954, "r²SCAN": 0.726, "PBEsol": 0.672, "LDA": 0.932, "one-shot HSE06": 0.565, "HSE06": 0.571, "spread_as_percent_of_the_main_value": 41}, "the_compound's_usual_phase": "monoclinic (P2₁/c)", "the_film's_energy_over_that_phase's_crystal_meV_per_cation": {"r²SCAN+rVV10": 848.5, "r²SCAN": 678.9, "PBEsol": 633.4, "LDA": 823.9, "one-shot HSE06": 563.5, "HSE06": 566.4}, "its_own_crystal's_part_of_that_meV_per_cation": {"r²SCAN+rVV10": 60.9, "r²SCAN": 79.8, "PBEsol": 78.7, "LDA": 54.7, "one-shot HSE06": 96.6, "HSE06": 95.3}}, "r²SCAN+rVV10_stress": {"principal_strains_percent": [8.44, -9.59], "energy_gained_by_freeing_the_lattice_meV_per_cation": 469.5}, "levels_eV": {"the_top's_vacuum_over_the_bottom's": {"r²SCAN+rVV10": 0.0, "r²SCAN": 0.0, "PBEsol": 0.0, "LDA": 0.0, "HSE06": 0.0}, "about_the_edges": "Against the vacuum beside each face. The film's own edges are its last filled and first empty levels, wherever in the film they lie.", "the_film's_own_edges": {"r²SCAN+rVV10": {"top": {"ionisation_energy": 8.58, "electron_affinity": 3.5}, "bottom": {"ionisation_energy": 8.58, "electron_affinity": 3.5}, "gap": 5.08}, "one-shot HSE06": {"top": {"ionisation_energy": 9.36, "electron_affinity": 3.03}, "bottom": {"ionisation_energy": 9.36, "electron_affinity": 3.03}, "gap": 6.33}, "HSE06": {"top": {"ionisation_energy": 9.36, "electron_affinity": 3.14}, "bottom": {"ionisation_energy": 9.36, "electron_affinity": 3.14}, "gap": 6.22}}}, "r²SCAN+rVV10_structure": {"about": "Coordinations are Hoppe's effective ones, with their weighted bond lengths. An anion's charge is Bader's, with its hydrogens'. A face's anions are those down to 1.2 Å under its outer layer of cations.", "space_group_within_0.05_A": "Pmmn", "its_cut_leaves_two_like_faces": true, "the_crystal": {"coordination": 6.7, "bond_A": 2.156, "bader_charge_e": 2.69, "anions": ["8 O on 4 cations at 2.23 Å, -1.34 e"]}, "layers_of_cations_from_the_top": {"coordination": [4.9, 4.9], "bond_A": [2.057, 2.057], "bader_charge_e": [2.61, 2.61]}, "spacings_between_them_A": [2.413], "their_changes_from_the_crystal's_percent": [-5.1], "each_face's_anions_and_any_foreign_ones_inside": {"top": ["2 O on 2 cations at 1.96 Å, -1.22 e", "2 O on 4 cations at 2.23 Å, -1.38 e"], "bottom": ["2 O on 2 cations at 1.96 Å, -1.22 e", "2 O on 4 cations at 2.23 Å, -1.38 e"]}, "cell_A": [[5.114, -0.454, 0.0], [-0.465, 5.113, 0.0], [0.0, 0.0, 18.5]], "fractional_positions": {"O": "0.7711 0.7199 0.6229; 0.2711 0.2199 0.6229; 0.2709 0.7198 0.5259; 0.7709 0.2198 0.5259; 0.2709 0.2198 0.4741; 0.7709 0.7198 0.4741; 0.2708 0.7199 0.3771; 0.7708 0.2199 0.3771", "Zr": "0.0210 0.9699 0.5652; 0.5210 0.4699 0.5652; 0.0209 0.4698 0.4348; 0.5209 0.9698 0.4348"}}, "notes_on_the_results": {"doubts": ["This film has left the phase that it was cut from, so its values are those of the lowest form that was found, and its energy for each area isn't that phase's surface energy. "]}, "run_times": ["a crystal's r²SCAN+rVV10 relaxation in VASP, with steps from PET-MAD, 10 runs (12 to 24 atoms): 274 to 1,537 s each on 16 vCPUs (AMD EPYC, Intel Xeon).", "a search of the faces with the learned potential PET-MAD, 2 runs (12 atoms): 122 to 256 s each on 16 vCPUs (AMD EPYC, Intel Xeon).", "a film's r²SCAN+rVV10 relaxation in VASP, with steps from PET-MAD, 8 runs (12 atoms): 163 to 1,726 s each on 8 vCPUs (AMD EPYC, Intel Xeon).", "relaxations with the learned potential PET-MAD (12 atoms): 27 s on 8 vCPUs (AMD EPYC).", "a film's single points in VASP, in r²SCAN+rVV10, r²SCAN, PBEsol and the LDA, with Bader's charges by critic2 (12 atoms): 206 s on 8 vCPUs (AMD EPYC).", "a film's one-shot HSE06 single point in VASP, after one in r²SCAN+rVV10 (12 atoms): 92 s on 16 vCPUs (AMD EPYC).", "a film's HSE06 single point in VASP, after one in r²SCAN+rVV10 (12 atoms): 320 s on 16 vCPUs (AMD EPYC).", "a crystal's single points in VASP, in r²SCAN+rVV10, r²SCAN, PBEsol and the LDA, with Bader's charges by critic2 (12 atoms): 221 s on 8 vCPUs (AMD EPYC).", "a crystal's one-shot HSE06 single point in VASP, after one in r²SCAN+rVV10, 3 runs (12 atoms): 158 to 197 s each on 8 vCPUs (AMD EPYC).", "a crystal's HSE06 single point in VASP, after one in r²SCAN+rVV10 (12 atoms): 736 s on 16 vCPUs (AMD EPYC).", "a crystal's single points in VASP, in r²SCAN+rVV10, r²SCAN, PBEsol and the LDA, with Bader's charges by critic2, 2 runs (12 atoms): 155 to 179 s each on 16 vCPUs (AMD EPYC).", "a crystal's HSE06 single point in VASP, after one in r²SCAN+rVV10, 2 runs (12 atoms): 952 to 1,148 s each on 32 vCPUs (AMD EPYC).", "a crystal's r²SCAN+rVV10 relaxation in VASP, with steps from PET-MAD, 2 runs (12 atoms): 330 to 446 s each on 8 vCPUs (Intel Xeon)."]}